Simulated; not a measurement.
{"formula": "Zr2NiAl8", "space_group": "P4/mmm", "property": "optical response and colour of a metal", "method": {"name": "r²SCAN", "program": "dft", "known_error": "In our tests on 21 metals, its reflectance near 633 nm missed the measured one by 4 percentage points in the median, but by 19 to 28 in copper, TiN and AuAl₂, and in an earlier test by 38 in VN."}, "notes": ["The spectrum is that of independent particles, without local fields or spin–orbit coupling. The free electrons' damping isn't calculated, but taken as 0.1 eV. The transitions between bands are smeared by 0.1 eV, and their lifetimes, which would smooth peaks and dips, are left out.", "A reflectance is a flat surface's at normal incidence, and the colour is that of its mirror reflection in daylight. They and ε are means over polarisations. The film is free-standing and has that mean ε, and the sunlight is AM1.5G. The sphere is far smaller than the wavelength, and a value for a range is a mean over photon energy.", "The lowest plasmon is taken as the first energy at which ε₁ rises through zero with an ε₂ under 2, or under 5 if that zero is sharp. The strongest peak of energy loss can lie far higher. Over 8 eV ε₁ often grazes zero, so the plasmon can be many eV wide, and another zero could have counted. Its energy hasn't been tested against measurement."], "values": {"unscreened_plasma_energy_of_free_electrons_eV": 4.47, "least_unscreened_plasma_energy_over_polarisations_eV": 3.41, "polarisation_of_plasmon_and_onset": "across c", "lowest_plasmon_eV": 16.53, "interband_onset_eV": null, "reflectance_percent": {"450 nm": 51, "550 nm": 50, "633 nm": 48, "650 nm": 48}, "permittivity_at_633_nm": {"ε1": 3.1, "ε2": 17}, "interband_ε2": {"0.5 eV": 84, "0.75 eV": 44, "1 eV": 33, "1.25 eV": 28, "1.5 eV": 19, "2 eV": 17, "3 eV": 16, "5 eV": 14}, "colour_CIELAB": {"L*": 76, "a*": -1, "b*": -1, "C*": 2}, "sunlight_absorbed_by_an_opaque_piece_percent": 41, "daylight_through_a_10_nm_film_percent": 24, "width_of_hyperbolic_range_eV": 0.0, "absorption_of_a_small_sphere_in_water_um2_per_um3": {"400 to 700 nm": 14, "700 to 1350 nm": 6.2}, "mean_interband_ε2_from_800_to_2500_nm": 38}, "structure": {"cell": {"a": 4.097, "c": 10.778}, "sites": [["Zr", "2g", 0, 0, 0.3142], ["Ni", "1a", 0, 0, 0], ["Al", "2e", 0, 0.5, 0.5], ["Al", "2h", 0.5, 0.5, 0.3063], ["Al", "4i", 0, 0.5, 0.1219]], "relaxed_in": "r²SCAN", "starting_structure": "a calculated one from the Alexandria database"}, "ground_state": {"method": "r²SCAN", "program": "dft", "energy_above_hull_meV_per_atom": 19, "magnetic_order": "none"}, "notes_on_the_results": {"notes": ["The free electrons' plasma energy is 4.47 eV (4.9 across c and 3.4 along c). The plasmon is given for light polarised across c, where the crystal conducts best. That polarisation's ε₁ first rises through zero at 1.80 eV, but with an ε₂ of 13 that is too damped to count as a plasmon. The lowest zero that is sharp, or has little loss, is the plasmon at 16.53 eV.", "For light polarised across c, the ε₂ of the transitions between bands is already over 1 at 0.3 eV, the lowest energy that is looked at, so no onset is given. A clear window, in which it stays under 1 just above the plasmon, is looked for only where the plasmon lies under 5 eV.", "At 633 nm, depending on the polarisation, it reflects 46% across c and 52% along c, a contrast of 6 points.", "The absorption of a small sphere of it in water has no strong, clear peak between 0.5 and 5 eV, but rises to 39 μm² per μm³ by 5 eV. The sphere's plasmon needs ε₁ near −3.5 and a small ε₂.", "From 2.64 eV to 3.86 eV, ε₁ is negative for one polarisation and positive for another, and that is the widest of several such stretches. But to count as hyperbolic it has to be larger in size than ε₂ in both, and no such range is 0.05 eV wide. Within that stretch it comes nearest at 3.60 eV, where ε is 2.5 + 16i across c and −2.3 + 14i along c."]}, "run_times": {"this_property": ["r²SCAN single point with independent-particle optics (11 atoms, 324 k-points, 70 empty bands): 5.5 min on 4 vCPUs (AMD EPYC)."]}}